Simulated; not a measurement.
{"formula": "Ba2Ni5Si4", "space_group": "C2/m", "property": "Bader charges", "method": {"name": "r²SCAN, with Bader's analysis of the density", "program": "our DFT code", "known_error": "In our tests on over 100 crystals, our DFT code's and VASP's mean charges of an element differed by 0.01 e in the median, and by about 0.3 e at most, in perchlorates, where our DFT code's match a calculation with all the electrons."}, "notes": ["Sites are numbered by element in the order of the structure's list, and are given only where an element's atoms differ by 0.05 e or more.", "A Bader charge is not an oxidation state: in a salt it's usually smaller, and in an alloy it also counts how the atoms share the space.", "Our own script averages the atoms' charges, and gives any maximum of the density on a bond between two like atoms of a non-metal or metalloid to those atoms.", "Electrons between the atoms, as in an electride, count as an atom's unless the density has a maximum there."], "values": {"mean_charges_e": {"Ba": 1.25, "Ni": -0.55, "Si": 0.06}, "charges_of_unlike_sites_e": {"Ni1": -0.08, "Ni2": -0.48, "Ni3": -0.86, "Si1": -0.19, "Si2": 0.32}, "mean_basin_volumes_Å3": {"Ba": 27.2, "Ni": 14.8, "Si": 18.1}}, "structure": {"cell": {"a": 12.304, "b": 3.959, "c": 9.407, "beta": 118.62}, "sites": [["Ba", "4i", 0.3251, 0, 0.356], ["Ni", "2a", 0, 0, 0], ["Ni", "4i", 0.1714, 0, 0.9331], ["Ni", "4i", 0.4539, 0, 0.8026], ["Si", "4i", 0.0252, 0, 0.2835], ["Si", "4i", 0.3634, 0, 0.9615]], "relaxed_in": "r²SCAN", "starting_structure": "a calculated one, made by putting other elements into a structure from the Materials Project or the Crystallography Open Database and relaxing it with the learned potential PET-OMat"}, "ground_state": {"method": "r²SCAN", "program": "our DFT code", "energy_above_hull_meV_per_atom": 8, "magnetic_order": "none"}, "run_times": {"this_property": ["Our DFT code, r²SCAN single point with Bader charges (11 atoms, 432 k-points): 27 s on 16 vCPUs (AMD EPYC)."]}}